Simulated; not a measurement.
{"formula": "Sr3TeSe2", "space_group": "P-3m1", "property": "band gap", "method": {"name": "HSE06, without phonons or spin–orbit coupling, but for the values that name the coupling", "program": "dft", "known_error": "In our tests on 150 semiconductors to which it gave 1 to 4 eV, HSE06 missed the measured gap by 0.3 eV on average, and was up to about 1 eV too narrow in ionic ones."}, "notes": ["The change that spin–orbit coupling makes to the gap is from HSE06 made self-consistent with it.", "In our tests on 16 gaps under 4 eV, HSE06 with the coupling was 0.2 eV narrower than measured on average, and it can be 1 eV narrower in an ionic crystal."], "values": {"band_gap_eV": 2.53, "gap_type": "indirect", "valence_top_at": "Γ", "conduction_bottom_at": "M", "least_direct_gap_eV": 3.17, "least_direct_gap_at": "M", "band_gap_with_spin_orbit_eV": 2.27, "least_direct_gap_with_spin_orbit_eV": 3.06}, "structure": {"cell": {"a": 4.51, "c": 11.07}, "sites": [["Sr", "1a", 0, 0, 0], ["Sr", "2d", "1/3", "2/3", 0.3195], ["Te", "1b", 0, 0, 0.5], ["Se", "2d", "1/3", "2/3", 0.8403]], "relaxed_in": "r²SCAN+rVV10", "starting_structure": "a calculated one from the Open Quantum Materials Database"}, "ground_state": {"method": "r²SCAN+rVV10", "program": "dft", "energy_above_hull_meV_per_atom": 15, "band_gap_eV": 2.12, "band_gap_with_spin_orbit_eV": 1.88, "magnetic_order": "none"}, "run_times": {"this_property": ["HSE06 single point with band energies (6 atoms, 50 k-points, bands at 1 k-point): 16 s on 16 vCPUs (AMD EPYC).", "HSE06 single point (6 atoms, 36 k-points): 12 s on 16 vCPUs (AMD EPYC).", "HSE06+SOC single point (6 atoms, 36 k-points): 40 s on 16 vCPUs (AMD EPYC).", "Together these used 18 vCPU-minutes."]}}